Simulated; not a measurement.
{"title": "Selective deposition: binding and first reactions of aniline on W(110), with half a layer of O in threefold hollows (2×1)", "notation": "A star marks what is bound to the surface.", "series": [{"series": "Selective deposition: aniline on each surface", "what_changes": "the surface"}, {"series": "Selective deposition: each inhibitor on W(110), with half a layer of O in threefold hollows (2×1)", "what_changes": "the inhibitor"}], "method": {"slab": "The slab was cut from the bulk crystal, with 4 atomic layers. The lowest 2 are held at the bulk's places. For this record DFT relaxed all but the 32 held atoms of the slab's 72 (W₆₄O₈), in a periodic cell of 10.95 by 10.95 Å at 109° (1.13 nm²) that is 27.5 Å high.", "dft": "Plane-wave PAW DFT, with a cutoff of 540 eV (around which the plane waves fade out), a 3×3 mesh of k-points centred on Γ, Gaussian smearing of 0.2 eV and a dipole correction. Each gas is one molecule in a box, at the same cutoff. Structures were converged on r²SCAN+rVV10's own forces, to 0.03 eV/Å unless a doubt says otherwise, by our optimiser, in which a learned potential only chooses the next point. Each energy is then a single point with a search for lower electronic states, magnetic ones included. The values in optB88-vdW, rev-vdW-DF2 and RPBE are such single points on r²SCAN+rVV10's structures, and not those methods' own minima or saddles. RPBE has no dispersion term, so can put a state that dispersion binds, as it does a large adsorbed molecule, far too high.", "search_for_poses": "Poses of the whole molecule were proposed by the learned potential PET-MAD-S 1.6.0 and another learned potential, from 240 starts and by brief heating. DFT relaxed 6 of the lowest. The bound state is the lowest that stayed whole, of those and of the reactions' own starts, and a lower one may exist.", "search_for_reactions": "The sorts of reaction were chosen by rule, from the molecule's groups and the face's sites. Each was searched with the potential PET-MAD (PET-MAD-S 1.6, learned from r²SCAN without spin), with D3(BJ) added, from many docked starts at a few sites of each kind and from the lowest poses, by climbing from half-made bonds and by driving them. DFT followed the likeliest paths of the likeliest sorts, going by their tops and by how firmly their products are held. A product is its own path's, and a lower one may lie at another site. A saddle has a negative curvature in DFT, and was followed down on both sides. No barrier was searched for between the gas, the bound state and a path's own start. A lower path, or another reaction altogether, may exist.", "warnings": "The optimiser's points go through the program's interface for dynamics, which can warn of a trajectory's energy whenever the search jumps to an unrelated structure. A real change of electronic state at a given structure shows against its single point, and is then listed as a doubt.", "states": "All of these are r²SCAN+rVV10's, unless a key names another method. An atom's number is its place in the cell, and a bonded neighbour is any atom within about 1.3 times the sum of the covalent radii, which at a saddle can be a mere contact. Energies count from the surface before the step, with any arriving gas far away. An imaginary wavenumber is from DFT's curvature along a direction that the optimiser's model gave, so its size is a lower limit. Where a molecule has no bound empty level, its LUMO is a state of its box. A d band's centre is taken from 10 eV below the Fermi level to 5 eV above. The dipole is the whole cell's, and is positive where its positive end is on top. Lists of vibrations hold the other atoms still, and so can give a smaller imaginary one. Positions are those of the molecule and the atoms that hold it, with the vacuum along +z."}, "known_errors": ["This method's transition states missed our check against measurements: r²SCAN+rVV10 put 18 of 19, mostly of small molecules on silicon and metals, lower against the gas than experiments do, and was off by 0.38 eV on average (76% of their mean size, or 3.7 decades in a rate at 250 °C), and rev-vdW-DF2 by 0.30 eV (59%). A second check judged r²SCAN+rVV10's mean errors by pass marks that we fixed beforehand. Its measurements are mostly of small molecules, and its desorptions mostly of weakly bound ones, near 200 K. The 55 free-energy barriers to desorption from metals were 22% off, mostly too high, which passes, but is no better than guessing one value for all (rev-vdW-DF2 was 30% off, mostly too low, and misses). Without Au and Ag r²SCAN+rVV10's error is 32%, which would miss. The 31 on bare oxides and graphite were 18% off, which passes (rev-vdW-DF2 was 29% off, and misses). The 20 prefactors of desorption were 1.5 decades off, mostly too high, which only just passes, but is no better than guessing one value for all. The 16 free-energy barriers to a first reaction on metals were 26% off, mostly too low, which misses (rev-vdW-DF2 was 26% off, mostly too low, and misses). The 14 free-energy barriers to a layer's decomposition on metals were 51% off, mostly too high, which misses, and is no better than guessing one value for all (rev-vdW-DF2 was 50% off, and misses). The worst was four times too high, in a perfect layer that left its fragments no free site, and 3 more layers gave no value. The 10 chances that a precursor reacts at a collision were 4.2 decades off, too high in 8, which misses, and is no better than guessing one value for all (rev-vdW-DF2 was 4.0 decades off, too high in 8, and misses). About half of those references are our estimates from the dose that saturates a face, whereas the calculation is for its best site. The 12 chances that H₂ or CH₄ reacts at a collision with a metal were 1.6 decades off, too high in 12, which passes (rev-vdW-DF2 was 1.0 decades off, too high in 10, and passes). The 43 full layers' densities were 27% off, which misses. On metals the outcome was right for 42 of 43 molecules that react on heating, and 18 of 27 that leave whole, which misses. Another 5 of its slowest cases hadn't ended. No rate was checked for a precursor of Mo, Ru or Hf, on a native oxide, or for any precursor on a layer.", "In r²SCAN+rVV10, 39 bound states moved by 0.02 eV on average (1% of the binding), and by 0.2 eV at most. The tops of 34 fastest reactions moved by 0.11 eV (11% of the barrier): four were lower by 0.1 to 0.5 eV, and three were higher, the worst by 0.8 and 1.2 eV. Once a slower reaction's top fell by 0.5 eV, which made it the fastest. Both searches share their potentials and their rules for sites, so they can miss the same path.", "Outside the rates, energies are electronic ones, extrapolated to no smearing, with no zero-point, thermal or entropy terms and no spin–orbit coupling. They hold for this slab and coverage, and the slab's size wasn't varied for this case.", "The face is one ideal slab, without steps, defects or impurities other than any that its description names, and it carries one such molecule in each cell.", "These are calculated steps on ideal slabs, and no forecast of whether or where a film grows, even where the methods agree. A rule that we built on such steps called 22 of 50 published cases of selective deposition rightly (44%), where always saying “no selectivity” gets 25."], "binding": {"value": {"quantity": "adsorption energy, which is negative where it binds. With its sign turned it's the barrier to desorption, if none lies in the way of adsorption", "eV": {"r²SCAN+rVV10": -1.35, "optB88-vdW": -1.31, "rev-vdW-DF2": -1.18, "RPBE": 0.06}, "agreement": "The slab's 3 methods with dispersion agree on the sign, and span 0.17 eV, or 13% of r²SCAN+rVV10's value. RPBE, without dispersion, has the opposite sign to r²SCAN+rVV10."}, "relaxed_poses_above_the_lowest_in_r²SCAN+rVV10_eV": "0.00, 0.00, 0.00, 0.00, 0.04, 0.37. These are the relaxations' own energies, before any search for a lower magnetic state.", "held_by": "1 bond between its N and the face's W", "shortest_distances_Å": {"its N to the face's W": 2.38}, "its_most_stretched_bond": "N–C, by 4%", "states": {"the surface alone": {"bonded_neighbours_Å": {"W49": "O65 2.04, 10 W at 2.63 to 3.20"}, "bader_charges_e": {"W49": 0.38}, "work_function_eV": 5.13, "d_band_centres_from_the_fermi_level_eV": {"W49": -0.55}, "dipole_e_Å": 0.0}, "the free molecule": {"bonded_neighbours_Å": {"N73": "H80 1.01, H81 1.01, C74 1.39", "H81": "N73 1.01"}, "bader_charges_e": {"N73": -1.15, "H81": 0.39}, "homo_lumo_gap_eV": {"r²SCAN+rVV10": 4.29}}, "the bound molecule": {"bonded_neighbours_Å": {"W49": "O65 2.13, N73 2.38, 10 W at 2.63 to 3.28", "N73": "H80 1.02, H81 1.02, C74 1.44, W49 2.38", "H81": "N73 1.02"}, "bader_charges_e": {"W49": 0.55, "N73": -1.14, "H81": 0.42, "sum over the atoms from the gas": 0.15}, "work_function_eV": 4.19, "dipole_e_Å": 0.58}}, "vibrations": {"method": "r²SCAN+rVV10, harmonic, with imaginary wavenumbers written as negative", "moving_atoms": "C6H7N", "zero_point_energy_less_the_reactants_eV": 0.08, "wavenumbers_per_cm": [3503, 3421, 3190, 3181, 3176, 3167, 3160, 1634, 1629, 1616, 1524, 1497, 1382, 1368, 1227, 1202, 1183, 1160, 1093, 1059, 1049, 1020, 1004, 982, 921, 851, 808, 760, 717, 648, 627, 543, 526, 421, 377, 336, 184, 129, 104, 75, 38, 33]}, "positions_Å": "W49 3.52 5.20 12.80; N73 3.15 4.99 15.14; C74 3.05 6.23 15.87; C75 4.17 6.80 16.45; C76 4.08 8.05 17.04; C77 2.88 8.74 17.05; C78 1.75 8.16 16.51; C79 1.82 6.90 15.91; H80 2.34 4.40 15.31; H81 3.98 4.48 15.42; H82 5.12 6.27 16.42; H83 4.97 8.50 17.48; H84 2.82 9.73 17.50; H85 0.79 8.67 16.53; H86 0.93 6.43 15.51"}, "reactions": [{"sort": "scission of one of its C–H bonds on the face's metal atoms", "equation": "aniline → C₆H₆N* + H*, by C–H scission, on the face's metal atoms", "reacting_bonds": {"where_the_path's_search_began": "at a C bonded to two C and one H, over one W atom", "bonds_to_break": ["C75–H82"], "pairs_that_the_search_drew_together": ["H82–W51", "C75–W51"]}, "outcome": "One saddle was found on the path. DFT relaxed another start to a lower form of the product than the path's end, and that gives the reaction energy. No way to it was joined.", "values": [{"quantity": "barrier, from the bound molecule to the highest saddle", "eV": {"r²SCAN+rVV10": 1.06, "optB88-vdW": 1.15, "rev-vdW-DF2": 1.03, "RPBE": 1.12}, "agreement": "The slab's 3 methods with dispersion span 0.12 eV, or 11% of r²SCAN+rVV10's value."}, {"quantity": "energy of the highest saddle, from the reactants apart", "eV": {"r²SCAN+rVV10": -0.3, "optB88-vdW": -0.15, "rev-vdW-DF2": -0.15, "RPBE": 1.18}, "agreement": "The slab's 3 methods with dispersion agree on the sign, and span 0.15 eV, or 50% of r²SCAN+rVV10's value. RPBE, without dispersion, has the opposite sign to r²SCAN+rVV10."}, {"quantity": "reaction energy with all the products on the surface, from the reactants apart", "eV": {"r²SCAN+rVV10": -1.36, "optB88-vdW": -1.09, "rev-vdW-DF2": -1.09, "RPBE": 0.42}, "agreement": "The slab's 3 methods with dispersion agree on the sign, and span 0.27 eV, or 20% of r²SCAN+rVV10's value. RPBE, without dispersion, has the opposite sign to r²SCAN+rVV10."}], "states": [{"state": "the path's start", "is": "a minimum", "energy_eV": -1.35, "lengths_Å": {"C75–H82": 1.08, "H82–W51": 3.62, "C75–W51": 3.49}, "bonded_neighbours_Å": {"W51": "O67 2.05, 10 W at 2.63 to 3.21", "C75": "H82 1.08, C76 1.39, C74 1.39", "H82": "C75 1.08"}, "bader_charges_e": {"W51": 0.4, "C75": -0.05, "H82": 0.06, "sum over the atoms from the gas": 0.15}, "work_function_eV": 4.2, "dipole_e_Å": 0.57, "other_bonds_since_the_reactants": "W50–N73 formed"}, {"state": "the saddle", "is": "a saddle", "energy_eV": -0.3, "lengths_Å": {"C75–H82": 1.46, "H82–W51": 1.82, "C75–W51": 2.32}, "imaginary_wavenumber_per_cm": 726, "bonded_neighbours_Å": {"W51": "H82 1.82, O67 2.16, C75 2.32, 10 W at 2.63 to 3.30", "C75": "C74 1.40, C76 1.41, W51 2.32", "H82": "W51 1.82, W63 2.04"}, "bader_charges_e": {"W51": 0.64, "C75": -0.22, "H82": -0.13, "sum over the atoms from the gas": -0.27}, "work_function_eV": 4.1, "dipole_e_Å": 0.63, "other_bonds_since_the_reactants": "W50–N73 and W63–H82 formed"}, {"state": "the path's end", "is": "a minimum", "energy_eV": -0.81, "lengths_Å": {"C75–H82": 2.35, "H82–W51": 1.86, "C75–W51": 2.26}, "bonded_neighbours_Å": {"W51": "H82 1.86, O67 2.17, C75 2.26, 10 W at 2.66 to 3.28", "C75": "C74 1.40, C76 1.41, W51 2.26", "H82": "W51 1.86, W52 1.92, W63 2.07"}, "bader_charges_e": {"W51": 0.82, "C75": -0.26, "H82": -0.43, "sum over the atoms from the gas": -0.73}, "work_function_eV": 4.38, "dipole_e_Å": 0.45, "other_bonds_since_the_reactants": "W50–N73, W52–H82 and W63–H82 formed"}, {"state": "the products together on the surface", "bonded_neighbours_Å": {"W51": "O67 2.11, C75 2.21, 10 W at 2.61 to 3.25", "C75": "C76 1.41, C74 1.41, W51 2.21, W63 2.68", "H82": "W52 1.87, W49 2.03, W64 2.13"}, "bader_charges_e": {"W51": 0.66, "C75": -0.35, "H82": -0.45}, "work_function_eV": 4.09, "dipole_e_Å": 0.63}], "vibrations_at_its_top": {"method": "r²SCAN+rVV10, harmonic, with imaginary wavenumbers written as negative", "moving_atoms": "C6H7NW", "zero_point_energy_less_the_reactants_eV": -0.09, "wavenumbers_per_cm": [3447, 3383, 3187, 3169, 3144, 3124, 1633, 1609, 1587, 1574, 1485, 1450, 1350, 1286, 1218, 1193, 1184, 1147, 1101, 1072, 1009, 996, 958, 880, 848, 812, 754, 731, 641, 633, 564, 534, 507, 441, 284, 257, 193, 189, 155, 130, 120, 105, 77, 40, -729]}, "positions_Å": {"the saddle": "W50 6.24 -2.55 12.80; W51 5.34 -0.01 12.87; W63 2.72 -0.05 12.70; N73 5.82 -2.78 15.02; C74 5.60 -1.56 15.78; C75 5.18 -0.38 15.15; C76 5.02 0.75 15.98; C77 5.30 0.72 17.33; C78 5.74 -0.46 17.92; C79 5.88 -1.60 17.14; H80 5.05 -3.43 15.17; H81 6.66 -3.24 15.37; H82 4.11 -0.17 14.20; H83 4.67 1.67 15.53; H84 5.18 1.62 17.92; H85 5.96 -0.50 18.98; H86 6.23 -2.52 17.59", "the products together on the surface": "W49 7.17 -5.05 12.67; W50 6.25 -2.55 12.78; W51 5.38 0.07 12.78; W52 4.48 2.66 12.67; W63 2.77 -0.03 12.78; W64 1.81 2.54 12.70; N73 5.60 -2.46 14.96; C74 4.72 -1.43 15.51; C75 4.52 -0.22 14.80; C76 3.78 0.74 15.52; C77 3.18 0.49 16.75; C78 3.34 -0.74 17.35; C79 4.14 -1.70 16.73; H80 5.30 -3.38 15.27; H81 6.54 -2.30 15.33; H82 3.31 3.59 13.79; H83 3.64 1.73 15.09; H84 2.59 1.27 17.23; H85 2.87 -0.97 18.30; H86 4.32 -2.66 17.21"}}, {"sort": "scission of its N–H bond at the face's O", "equation": "aniline → NHPh* + H*, by N–H scission, with the H going to the face's O", "reacting_bonds": {"where_the_path's_search_began": "with the molecule's H brought to an O atom bonded to three W, and its N to a W atom bonded to one O and ten W", "bonds_to_form": ["H81–O68"], "bonds_to_break": ["N73–H81"], "pairs_that_the_search_drew_together": ["N73–W52"]}, "outcome": "One saddle was found on the path. The product has a lower form, which a learned potential found and DFT relaxed, and the way to it wasn't calculated. The reaction energy is that form's.", "values": [{"quantity": "barrier, from the bound molecule to the highest saddle", "eV": {"r²SCAN+rVV10": 0.92, "optB88-vdW": 0.91, "rev-vdW-DF2": 0.88, "RPBE": 1.03}, "agreement": "The slab's 3 methods with dispersion span 0.04 eV, or 4% of r²SCAN+rVV10's value."}, {"quantity": "energy of the highest saddle, from the reactants apart", "eV": {"r²SCAN+rVV10": -0.43, "optB88-vdW": -0.4, "rev-vdW-DF2": -0.31, "RPBE": 1.09}, "agreement": "The slab's 3 methods with dispersion agree on the sign, and span 0.12 eV, or 28% of r²SCAN+rVV10's value. RPBE, without dispersion, has the opposite sign to r²SCAN+rVV10."}, {"quantity": "reaction energy with all the products on the surface, from the reactants apart", "eV": {"r²SCAN+rVV10": -0.84, "optB88-vdW": -0.67, "rev-vdW-DF2": -0.61, "RPBE": 0.74}, "agreement": "The slab's 3 methods with dispersion agree on the sign, and span 0.23 eV, or 27% of r²SCAN+rVV10's value. RPBE, without dispersion, has the opposite sign to r²SCAN+rVV10."}], "states": [{"state": "the saddle", "is": "a saddle", "energy_eV": -0.43, "lengths_Å": {"H81–O68": 1.08, "N73–H81": 1.47, "N73–W52": 2.17}, "angles_deg": {"N73–H81–O68": 158}, "imaginary_wavenumber_per_cm": 233, "bonded_neighbours_Å": {"W52": "N73 2.17, 10 W at 2.56 to 3.31", "O68": "H81 1.08, W56 2.04, W53 2.07", "N73": "H80 1.02, C74 1.41, W52 2.17", "H81": "O68 1.08"}, "bader_charges_e": {"W52": 0.38, "O68": -1.2, "N73": -1.26, "H81": 0.6, "sum over the atoms from the gas": 0.16}, "work_function_eV": 4.48, "dipole_e_Å": 0.4, "other_bonds_since_the_reactants": "W52–O68 parted"}, {"state": "the settled product", "bonded_neighbours_Å": {"W52": "N73 2.16, O68 2.22, 10 W at 2.57 to 3.28", "O68": "H81 0.97, W56 2.11, W52 2.22, W53 2.22", "N73": "H80 1.02, C74 1.42, W52 2.16, W64 2.23", "H81": "O68 0.97"}, "bader_charges_e": {"W52": 0.57, "O68": -1.25, "N73": -1.26, "H81": 0.62}, "work_function_eV": 4.16, "dipole_e_Å": 0.6}]}, {"sort": "scission of its N–H bond on the face's metal atoms", "equation": "aniline → NHPh* + H*, by N–H scission, on the face's metal atoms", "reacting_bonds": {"where_the_path's_search_began": "over one W atom", "bonds_to_break": ["N73–H81"], "pairs_that_the_search_drew_together": ["H81–W50", "N73–W50"]}, "outcome": "One saddle was found on the path.", "values": [{"quantity": "barrier, from the bound molecule to the highest saddle", "eV": {"r²SCAN+rVV10": 1.1, "optB88-vdW": 1.18, "rev-vdW-DF2": 1.09, "RPBE": 1.26}, "agreement": "The slab's 3 methods with dispersion span 0.09 eV, or 8% of r²SCAN+rVV10's value."}, {"quantity": "energy of the highest saddle, from the reactants apart", "eV": {"r²SCAN+rVV10": -0.25, "optB88-vdW": -0.12, "rev-vdW-DF2": -0.09, "RPBE": 1.32}, "agreement": "The slab's 3 methods with dispersion agree on the sign, and span 0.16 eV, or 64% of r²SCAN+rVV10's value. RPBE, without dispersion, has the opposite sign to r²SCAN+rVV10."}, {"quantity": "reaction energy with all the products on the surface, from the reactants apart", "eV": {"r²SCAN+rVV10": -1.94, "optB88-vdW": -1.66, "rev-vdW-DF2": -1.64, "RPBE": 0.05}, "agreement": "The slab's 3 methods with dispersion agree on the sign, and span 0.30 eV, or 15% of r²SCAN+rVV10's value. RPBE, without dispersion, has the opposite sign to r²SCAN+rVV10."}], "states": [{"state": "the saddle", "is": "a saddle", "energy_eV": -0.25, "lengths_Å": {"N73–H81": 1.37, "H81–W50": 1.92, "N73–W50": 2.36}, "imaginary_wavenumber_per_cm": 1395, "bonded_neighbours_Å": {"W50": "H81 1.92, O66 2.11, N73 2.36, 10 W at 2.60 to 3.20", "N73": "H80 1.02, C74 1.45, W62 2.30, W50 2.36", "H81": "W50 1.92"}, "bader_charges_e": {"W50": 0.53, "N73": -1.18, "H81": 0.06, "sum over the atoms from the gas": -0.22}, "work_function_eV": 4.31, "dipole_e_Å": 0.5, "other_bonds_since_the_reactants": "W62–N73 formed"}, {"state": "the path's end", "is": "a minimum", "energy_eV": -1.94, "lengths_Å": {"N73–H81": 2.76, "H81–W50": 2.78, "N73–W50": 2.19}, "bonded_neighbours_Å": {"W50": "O66 2.09, N73 2.19, 10 W at 2.63 to 3.22", "N73": "H80 1.02, C74 1.42, W62 2.18, W50 2.19", "H81": "W49 1.85, W61 1.93"}, "bader_charges_e": {"W50": 0.68, "N73": -1.25, "H81": -0.42, "sum over the atoms from the gas": -0.82}, "work_function_eV": 4.24, "dipole_e_Å": 0.54, "other_bonds_since_the_reactants": "W49–H81, W61–H81 and W62–N73 formed"}]}, {"sort": "scission of one of its C–H bonds at the face's O", "equation": "aniline → C₆H₆N* + H*, by C–H scission, with the H going to the face's O", "reacting_bonds": {"where_the_path's_search_began": "at a C bonded to two C and one H, with the molecule's H brought to an O atom bonded to three W, and its C to a W atom bonded to one O and ten W", "bonds_to_form": ["H82–O70"], "bonds_to_break": ["C75–H82"], "pairs_that_the_search_drew_together": ["C75–W58"]}, "outcome": "One saddle was found on the path.", "values": [{"quantity": "barrier, from the bound molecule to the highest saddle", "eV": {"r²SCAN+rVV10": 1.22, "optB88-vdW": 1.31, "rev-vdW-DF2": 1.2, "RPBE": 1.46}, "agreement": "The slab's 3 methods with dispersion span 0.11 eV, or 9% of r²SCAN+rVV10's value."}, {"quantity": "energy of the highest saddle, from the reactants apart", "eV": {"r²SCAN+rVV10": -0.14, "optB88-vdW": 0.01, "rev-vdW-DF2": 0.02, "RPBE": 1.52}, "agreement": "The slab's 3 methods with dispersion lie on both sides of zero, and span 0.16 eV, or 114% of r²SCAN+rVV10's value. RPBE, without dispersion, has the opposite sign to r²SCAN+rVV10."}, {"quantity": "reaction energy with all the products on the surface, from the reactants apart", "eV": {"r²SCAN+rVV10": -0.38, "optB88-vdW": -0.27, "rev-vdW-DF2": -0.22, "RPBE": 1.1}, "agreement": "The slab's 3 methods with dispersion agree on the sign, and span 0.16 eV, or 42% of r²SCAN+rVV10's value. RPBE, without dispersion, has the opposite sign to r²SCAN+rVV10."}], "states": [{"state": "the saddle", "is": "a saddle", "energy_eV": -0.14, "lengths_Å": {"H82–O70": 1.15, "C75–H82": 1.5, "C75–W58": 2.33}, "angles_deg": {"C75–H82–O70": 166}, "imaginary_wavenumber_per_cm": 935, "bonded_neighbours_Å": {"W58": "H82 2.16, C75 2.33, O70 2.44, 10 W at 2.59 to 3.22", "O70": "H82 1.15, W62 2.04, W63 2.08, W58 2.44", "C75": "C74 1.41, C76 1.41, W58 2.33", "H82": "O70 1.15, W58 2.16"}, "bader_charges_e": {"W58": 0.36, "O70": -1.19, "C75": -0.39, "H82": 0.49, "sum over the atoms from the gas": 0.18}, "work_function_eV": 3.92, "dipole_e_Å": 0.75, "other_bonds_since_the_reactants": "W57–N73 formed"}, {"state": "the path's end", "is": "a minimum", "energy_eV": -0.38, "lengths_Å": {"H82–O70": 0.97, "C75–H82": 2.21, "C75–W58": 2.23}, "bonded_neighbours_Å": {"W58": "C75 2.23, 10 W at 2.57 to 3.27", "O70": "H82 0.97, W62 2.09, W63 2.12", "C75": "C74 1.41, C76 1.42, W58 2.23", "H82": "O70 0.97"}, "bader_charges_e": {"W58": 0.34, "O70": -1.2, "C75": -0.36, "H82": 0.6, "sum over the atoms from the gas": 0.18}, "work_function_eV": 3.97, "dipole_e_Å": 0.71, "other_bonds_since_the_reactants": "W57–N73 formed, and W58–O70 parted"}]}], "rates": {"about": "Rates are by transition-state theory, from each named method's energies on r²SCAN+rVV10's structures, with a value for each temperature. The spread is the range of the methods' logarithms. rev-vdW-DF2 and optB88-vdW are close kin, so their agreement shows little. Gases are ideal, with their translation, rigid rotation, symmetry number and spin. Calculated vibrations are r²SCAN+rVV10's harmonic ones, of the whole molecule and of the surface's light atoms that it engages. A small imaginary one counts as real, and any under 50 cm⁻¹ is raised to that. Estimated vibrations come from a rule of ours, which turns a gas's rigid motions into soft vibrations and is fitted to calculated ones, so their prefactors are only typical ones. On 919 calculated states, most of them outside that fit, it misses the free energy's thermal part by 12% on average (about 13-fold in a rate at 280 °C), and by far more with bulky ligands, so it's shifted to match a like calculated state where there is one. Every site is taken to cover 0.2 nm², to match the calculated one, to ignore its neighbours and to trap each molecule that strikes it while it's empty. Desorption follows from that by detailed balance. “At once” marks a constant over kT/h, about 10¹³ s⁻¹, where this theory fails and no spread is given. A reaction's rate is how fast an unreacted site is converted for good, if that were its only reaction. A product can fall back until its by-product leaves, or until a further step uses it up, which is assumed to take a second. Only the time that a site spends unreacted is counted, so a rate can exceed that step's. An H atom that splits off an arriving molecule on a metal is assumed not to return. The rate includes the wait for a molecule, so it can't exceed the collisions, and methods that all reach that limit may still differ on the barrier. Tunnelling, other conformers and a weakly bound molecule's free gliding are left out, so the spread isn't the whole error. These are single steps on an ideal face, and not rates of growth.", "celsius": [150, 250, 350, 450], "gas_pressure_Pa": 10, "log10_collisions_with_a_site_per_second": [4.4, 4.4, 4.3, 4.3], "the_whole_molecule": {"vibrations": "calculated", "entropy_of_adsorption_J_per_mol_K_at_250_C_and_1_bar": -188, "desorption": {"log10_prefactor_per_second_at_250_C": 18.0, "arrhenius_activation_energy_eV_at_250_C": {"r²SCAN+rVV10": 1.22, "rev-vdW-DF2": 1.05, "optB88-vdW": 1.18}, "log10_rate_constant_per_second": {"r²SCAN+rVV10": [3.4, 6.2, 8.1, 9.4], "rev-vdW-DF2": [5.4, 7.9, 9.5, 10.6], "optB88-vdW": [3.9, 6.6, 8.4, 9.7], "spread": [2.0, 1.7, 1.4, 1.2]}}, "log10_share_of_sites_taken_if_it_did_not_react": {"r²SCAN+rVV10": [0.0, -1.8, -3.8, -5.1], "rev-vdW-DF2": [-1.1, -3.5, -5.1, -6.3], "optB88-vdW": [-0.1, -2.3, -4.1, -5.4], "spread": [1.1, 1.7, 1.3, 1.2]}}, "reactions": [{"equation": "aniline → C₆H₆N* + H*, by C–H scission, on the face's metal atoms", "note": "By r²SCAN+rVV10 at 150 °C its H could return within a second, so its rate holds only if that H is carried off.", "vibrations": "calculated", "over_its_transition_state_from_the_bound_molecule": {"log10_prefactor_per_second_at_250_C": 12.6, "arrhenius_activation_energy_eV_at_250_C": {"r²SCAN+rVV10": 0.91, "rev-vdW-DF2": 0.88, "optB88-vdW": 1.01}, "log10_rate_constant_per_second": {"r²SCAN+rVV10": [1.8, 3.8, 5.3, 6.3], "rev-vdW-DF2": [2.1, 4.1, 5.5, 6.5], "optB88-vdW": [0.6, 2.9, 4.5, 5.6], "spread": [1.5, 1.2, 1.0, 0.9]}}, "log10_reverse_rate_constant_per_second": {"r²SCAN+rVV10": [0.5, 2.9, 4.6, 5.8], "rev-vdW-DF2": [2.0, 4.1, 5.6, 6.6], "optB88-vdW": [2.0, 4.1, 5.6, 6.6], "spread": [1.5, 1.2, 1.0, 0.8]}, "log10_chance_that_a_colliding_molecule_reacts_before_it_leaves": {"r²SCAN+rVV10": [-1.6, -2.4, -2.8, -3.1], "rev-vdW-DF2": [-3.4, -3.8, -4.0, -4.2], "optB88-vdW": [-3.3, -3.7, -4.0, -4.1], "spread": [1.8, 1.4, 1.2, 1.1]}, "log10_rate_per_site_per_second_if_it_were_the_only_reaction": {"r²SCAN+rVV10": [1.7, 2.0, 1.5, 1.2], "rev-vdW-DF2": [1.0, 0.6, 0.3, 0.2], "optB88-vdW": [0.5, 0.6, 0.4, 0.2], "spread": [1.2, 1.4, 1.2, 1.0]}}, {"equation": "aniline → NHPh* + H*, by N–H scission, with the H going to the face's O", "note": "By r²SCAN+rVV10 at 150 °C its product mostly falls back, so its rate rests on the assumed further step, and would be higher if that is quicker.", "vibrations": "calculated and estimated", "over_its_transition_state_from_the_bound_molecule": {"log10_prefactor_per_second_at_250_C": 12.6, "log10_rate_constant_per_second": {"r²SCAN+rVV10": [3.4, 5.2, 6.4, 7.3], "rev-vdW-DF2": [3.9, 5.6, 6.7, 7.5], "optB88-vdW": [3.5, 5.2, 6.4, 7.3], "spread": [0.5, 0.4, 0.3, 0.2]}}, "log10_rate_per_site_per_second_if_it_were_the_only_reaction": {"r²SCAN+rVV10": [-5.8, -6.7, -7.9, -8.8], "rev-vdW-DF2": [-7.5, -8.8, -9.7, -10.3], "optB88-vdW": [-7.3, -8.2, -9.2, -9.9], "spread": [1.7, 2.1, 1.8, 1.5]}}, {"equation": "aniline → NHPh* + H*, by N–H scission, on the face's metal atoms", "note": "By r²SCAN+rVV10 at 450 °C its H could return within a second, so its rate holds only if that H is carried off.", "vibrations": "calculated and estimated", "over_its_transition_state_from_the_bound_molecule": {"log10_prefactor_per_second_at_250_C": 12.8, "arrhenius_activation_energy_eV_at_250_C": {"r²SCAN+rVV10": 0.93, "rev-vdW-DF2": 0.92, "optB88-vdW": 1.01}, "log10_rate_constant_per_second": {"r²SCAN+rVV10": [1.7, 3.8, 5.3, 6.3], "rev-vdW-DF2": [1.9, 4.0, 5.4, 6.4], "optB88-vdW": [0.7, 3.0, 4.6, 5.7], "spread": [1.2, 1.0, 0.8, 0.7]}}, "log10_reverse_rate_constant_per_second": {"r²SCAN+rVV10": [-6.1, -2.4, 0.2, 2.0], "rev-vdW-DF2": [-4.4, -1.0, 1.3, 3.0], "optB88-vdW": [-4.4, -0.9, 1.4, 3.1], "spread": [1.7, 1.5, 1.2, 1.1]}, "log10_chance_that_a_colliding_molecule_reacts_before_it_leaves": {"r²SCAN+rVV10": [-1.7, -2.4, -2.8, -3.1], "rev-vdW-DF2": [-3.6, -3.9, -4.1, -4.2], "optB88-vdW": [-3.2, -3.6, -3.8, -4.0], "spread": [1.9, 1.5, 1.3, 1.1]}, "log10_rate_per_site_per_second_if_it_were_the_only_reaction": {"r²SCAN+rVV10": [1.7, 2.0, 1.5, 1.2], "rev-vdW-DF2": [0.8, 0.5, 0.3, 0.1], "optB88-vdW": [0.6, 0.8, 0.5, 0.3], "spread": [1.1, 1.5, 1.2, 1.1]}}, {"equation": "aniline → C₆H₆N* + H*, by C–H scission, with the H going to the face's O", "note": "By r²SCAN+rVV10 at 150 °C its product mostly falls back, so its rate rests on the assumed further step, and would be higher if that is quicker.", "vibrations": "calculated and estimated", "over_its_transition_state_from_the_bound_molecule": {"log10_prefactor_per_second_at_250_C": 12.6, "log10_rate_constant_per_second": {"r²SCAN+rVV10": [-0.1, 2.3, 4.0, 5.2], "rev-vdW-DF2": [0.0, 2.4, 4.1, 5.3], "optB88-vdW": [-1.3, 1.4, 3.2, 4.5], "spread": [1.3, 1.0, 0.9, 0.8]}}, "log10_rate_per_site_per_second_if_it_were_the_only_reaction": {"r²SCAN+rVV10": [-11.3, -11.1, -11.6, -12.0], "rev-vdW-DF2": [-12.1, -12.6, -12.9, -13.1], "optB88-vdW": [-12.2, -12.1, -12.5, -12.8], "spread": [0.9, 1.5, 1.3, 1.1]}}]}, "run_times": ["placing of the adsorbate's starts, by geometry alone: 4 s on 4 vCPUs (AMD EPYC).", "relaxations with a learned potential, and not DFT, 2 runs (86 atoms): 2 to 25 s each on one shared H100.", "anneals by molecular dynamics, and relaxations with a learned potential, and not DFT, 5 runs (86 atoms): 20 to 66 s each on one shared H100.", "search for poses with the learned potential PET-MAD-S 1.6.0 and D3 (86 atoms): 837 s on 16 vCPUs (Intel Xeon).", "r²SCAN+rVV10 relaxation, with the learned potential PET-MAD choosing the steps, 15 runs (72 to 86 atoms): 149 to 556 s each on 16 vCPUs (AMD EPYC, Intel Xeon).", "r²SCAN+rVV10 single point, with a search for lower electronic states, 22 runs (72 to 86 atoms): 630 to 3,287 s each on 16 vCPUs (AMD EPYC, Intel Xeon).", "r²SCAN+rVV10 relaxation of a molecule in the DFT code, with the learned potential PET-MAD choosing the steps (14 atoms): 25 s on 8 vCPUs (AMD EPYC).", "r²SCAN+rVV10 single point of a molecule in the DFT code, with a search for lower electronic states (14 atoms): 39 s on 8 vCPUs (AMD EPYC).", "search for the step's paths with the learned potential PET-MAD and D3(BJ), 4 runs (86 atoms): 1,337 to 2,670 s each on 16 vCPUs (AMD EPYC, Intel Xeon).", "r²SCAN+rVV10 search for saddles and their ends in the DFT code, with the learned potential PET-MAD choosing the steps, 4 runs (86 atoms): 1,867 to 4,370 s each on 32 vCPUs (AMD EPYC, Intel Xeon).", "rev-vdW-DF2 single point, with a search for lower electronic states, 4 runs (72 to 86 atoms): 310 to 1,164 s each on 16 vCPUs (AMD EPYC, Intel Xeon).", "optB88-vdW single point, with a search for lower electronic states, 4 runs (72 to 86 atoms): 515 to 1,258 s each on 16 vCPUs (AMD EPYC, Intel Xeon).", "RPBE single point, with a search for lower electronic states, 4 runs (72 to 86 atoms): 321 to 1,488 s each on 16 vCPUs (AMD EPYC, Intel Xeon).", "rev-vdW-DF2 single point of a molecule in the DFT code, with a search for lower electronic states (14 atoms): 20 s on 8 vCPUs (AMD EPYC).", "optB88-vdW single point of a molecule in the DFT code, with a search for lower electronic states (14 atoms): 19 s on 8 vCPUs (AMD EPYC).", "RPBE single point of a molecule in the DFT code, with a search for lower electronic states (14 atoms): 17 s on 8 vCPUs (AMD EPYC).", "rev-vdW-DF2 single points on 3 structures in the DFT code, with a search for lower electronic states, 4 runs (86 atoms): 1,511 to 3,784 s each on 16 vCPUs (Intel Xeon).", "optB88-vdW single points on 3 structures in the DFT code, with a search for lower electronic states, 4 runs (86 atoms): 1,031 to 5,183 s each on 16 vCPUs (AMD EPYC, Intel Xeon).", "RPBE single points on 3 structures in the DFT code, with a search for lower electronic states, 4 runs (86 atoms): 1,012 to 3,586 s each on 16 vCPUs (AMD EPYC, Intel Xeon).", "r²SCAN+rVV10 force constants by finite differences in the DFT code, 11 runs (72 to 86 atoms): 540 to 7,844 s each on 16 vCPUs (AMD EPYC, Intel Xeon).", "r²SCAN+rVV10 force constants by finite differences in the DFT code (14 atoms): 373 s on 8 vCPUs (AMD EPYC)."]}